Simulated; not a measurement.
{"formula": "RbGe3TaO9", "space_group": "P-6c2", "property": "vacancy", "of": {"defect": "Ge vacancy", "charge": 0}, "method": {"name": "r²SCAN supercell, relaxed in a fixed cell", "program": "dft", "known_error": "In 25 pure metals the vacancy's energy was 0.3 eV from the measured one on average and up to 1.1 eV off, and five vacancies other than O's in compounds with a gap were 0.2 to 1.1 eV too low; no alloy or metallic compound was checked, and of magnetic compounds only two oxides, whose O vacancies were 0.3 and 0.9 eV too high."}, "notes": ["It is in a supercell of 84 atoms that repeats every 10.2 Å.", "In the compound the chemical potential of Ge is at most its element's, and wherever it is lower, the vacancy costs less by as much.", "Only the neutral defect was calculated, though in a crystal with a gap a charged one may cost less.", "The values leave out spin–orbit coupling.", "The remaining notes are on the crystal's structure and ground state.", "In a wide-gap oxide of Ti, V, Nb, Ta, Mo or W, the gap in r²SCAN is typically 0 to 15% below the measured edge of absorption, by our tests."], "caution": "Some of these results are doubtful; see the notes after them.", "values": {"formation_energy_with_its_atom_put_in_its_element_eV": 9.3, "element_as": "Ge (space group Fd-3m)", "change_of_net_moment_muB": 0.0}, "structure": {"cell": {"a": 7.071, "c": 10.194}, "sites": [["Rb", "2a", 0, 0, 0], ["Ge", "6k", 0.4539, 0.0441, 0.25], ["Ta", "2c", "1/3", "2/3", 0], ["O", "6k", 0.4031, 0.2641, 0.25], ["O", "12l", 0.1059, 0.4355, 0.1104]], "relaxed_in": "r²SCAN", "starting_structure": "a measured one from the Crystallography Open Database"}, "ground_state": {"method": "r²SCAN", "program": "dft", "energy_above_hull_meV_per_atom": 7, "magnetic_order": "none"}, "notes_on_the_results": {"notes": ["Those differ slightly, which adds to the error of any difference between the runs, and can by itself fail a check.", "With no atom moved, it would take 14.91 eV in a run without spin, and perhaps far less with spin.", "Relaxing moves the nearest atoms: 4 O by between 0.54 Å inwards and 0.06 Å outwards. That counts only the distance from the site, and the whole move is up to 2.02 Å. The distances that shorten by 0.4 Å or more, to under 3.6 Å, are 2 O–O from 2.84 to 1.44 Å, 2 Ge–O from 4.30 to 2.61 Å, 1 O–O from 2.90 to 2.33 Å, 1 O–O from 4.71 to 2.86 Å, 2 O–O from 4.88 to 3.46 Å and 2 O–O from 4.00 to 3.55 Å.", "The crystal's gap in r²SCAN is 4.35 eV, and the vacancy leaves 6.0 electrons in it, about 0.5 eV above the valence band. Further filled levels lie up to about 0.3 eV above the valence band.", "A learned potential (PET-OMat) gave DFT its first guess. It also pushed the atoms around this vacancy to look for other minima, and the lowest that it reached in that way led DFT to the form that counts. Such a search can miss a still lower one. Nine further starting structures for DFT had a new bond or two between the vacancy's anions, or one anion moved into the empty site. Those gave no clearly lower form. Also relaxed: the same site from a starting structure with an anion in the empty site, 0.50 eV higher (its largest move is O's 2.24 Å, its shortest new contact is O–O at 1.43 Å and its highest filled level lies about 1.4 eV above the valence band); the same site from a starting structure with an anion in the empty site, 0.64 eV higher (its largest move is O's 2.19 Å, its shortest new contact is O–O at 1.40 Å and its highest filled level lies about 1.8 eV above the valence band); the same site from a starting structure with bonded anions, 0.92 eV higher (its largest move is O's 0.83 Å, its shortest new contact is O–O at 1.21 Å and its highest filled level lies about 1.3 eV above the valence band); the same site from the undistorted crystal, 1.02 eV higher; the same site from a starting structure with bonded anions, 1.02 eV higher; the same site from a starting structure with bonded anions, 1.65 eV higher; the same site from a starting structure with an anion in the empty site, 1.89 eV higher; the same site from a starting structure with bonded anions, 1.92 eV higher."]}, "run_times": {"this_property": ["The learned potential PET-OMat, relaxations of a supercell with a vacancy (83 atoms, 1 defect position): 3.4 min on 16 vCPUs (AMD EPYC).", "r²SCAN relaxation in a fixed cell, 15 runs (2×2×2 k-mesh): from 61 s (83 atoms, 8 steps) to 6.6 min (83 atoms, spin-polarised, 19 steps) on 16 vCPUs (AMD EPYC), summing to 32 min.", "r²SCAN single point, 27 runs: from 28 s (83 atoms, 2×2×2 k-mesh) to 2.7 min (83 atoms, 2×2×2 k-mesh, spin-polarised) on 16 vCPUs (AMD EPYC), summing to 27 min.", "r²SCAN single point, 2 runs (28 atoms): 15 s (24 k-points) and 24 s (81 k-points) on 4 vCPUs (AMD EPYC).", "r²SCAN single point, 2 runs (83 atoms, 2×2×2 k-mesh, spin-polarised): 5.6 to 9.0 min each on 16 vCPUs (AMD EPYC).", "Together these used 20 vCPU-hours.", "Its runs, timed or not, include those on the perfect crystal, but not any shared ones behind its element's energy."]}}